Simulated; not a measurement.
{"property": "migration barrier of a dopant or an impurity", "host": "GaP", "host_structure": "zinc-blende", "guest": "Mn", "defect": "interstitial Mn", "charge": 2, "unpaired_electrons": 5, "choice_of_charge": "A rough first look in r²SCAN tried the charges +3, +2, +1 and 0, and set aside +3, for which it had no lowest form that held its carriers. This one was taken as the lowest of the rest over part of the gap. It needn't be the stable one at a given Fermi level.", "definition": "The highest point of the lowest path that was found on which the guest can travel without end in at least one direction, counted from the defect's lowest form (a form is a relaxed local minimum), at a fixed charge and spin. As for diffusion in equilibrium, the path needn't pass through that form, though a guest that starts there has to get out of it first. The guest may take a host atom's site while that atom stays beside it (within 3.3 Å for the lowest form, unless the path has a lower one, and about 4.7 Å on the way, or 0.3 Å more in the larger cell). It leaves out the energy to form the defect, and any trapping at others.", "method": "Plane-wave PAW DFT in our DFT code, on the host's r²SCAN lattice, with the supercell fixed and all atoms free. Forms were relaxed from many starts and joined by climbing-image elastic bands, in r²SCAN at 420 eV, in 64 sites with 2×2×2 k-points. The search then went on from its low forms and hops in 216 sites with one mean-value k-point. In all it took 44 relaxations and 10 bands in r²SCAN. r²SCAN's barrier is from single points on the deciding structures, at 520 eV with 2×2×2 k-points. HSE06's adds to each of those the change from r²SCAN to HSE06 in the 64-site cell, where both relaxed the forms and the bands. HSE06 had no search of its own. The number of unpaired electrons was held, and a path on which it changes could be lower. A charged cell has a uniform background, and no correction, which would nearly cancel in a barrier. There is no zero-point, thermal, spin–orbit or added dispersion term.", "known_errors": "Against measured barriers of interstitials, r²SCAN missed 13 in covalent semiconductors, mostly silicon, by 0.11 eV on average (at worst 0.75 too low); 5 of H, Li and He in TiO₂, SnO₂ and In₂O₃ by 0.42 eV on average (at worst 1.15 too low); and 10 loosely measured ones, most in nitrides, by 0.43 eV on average (at worst 1.15 too low). HSE06 did about as well. None was of a halogen or in HfO₂, ZrO₂ or Al₂O₃, and a measured barrier can include trapping or be along a harder direction. The search can miss a lower form or path. A second one, with other random starts and twice the effort, moved 3 of 97 barriers by over 0.1 eV. VASP, on the same structures, came within 0.02 eV of 18 r²SCAN barriers of closed-shell defects in hosts with a gap, on average, and 0.11 at worst.", "migration_barrier_eV": {"r2SCAN": 0.92, "HSE06": 0.96}, "r2SCAN_barrier_is_for_travel": "in all three dimensions", "directions": {"about": "These are r²SCAN's as relaxed, and those by extent count from form A. Directions and planes are in the conventional cell, and stand for their equivalents, which together may span more dimensions than one path does. All but the lowest had a lighter search, and so are upper bounds.", "r2SCAN_barriers_by_extent_of_travel_eV": {"in all three dimensions": 0.92}}, "path": {"about": "Structures and energies here are r²SCAN's as relaxed, before the final single points, and energies count from form A. A letter stands for all of a form's copies by symmetry, and a hop may be taken either way. Up to five of the lowest forms are listed, with those on the path. Other atoms than those named may lie well off their sites.", "forms": {"A": {"r2SCAN_energy_eV": 0.0, "is": "Mn between the sites. Nearest to the guest are 4 P at 2.40 to 2.41 Å and 6 Ga at 2.84 Å."}, "B": {"r2SCAN_energy_eV": 0.57, "is": "Mn between the sites. Nearest to the guest are 4 Ga at 2.57 Å and 6 P at 2.71 to 2.73 Å."}}, "hops": [{"hop": 1, "between": ["A", "B"], "largest_moves": "Mn by 2.4 Å", "r2SCAN_energies_along_it_eV": [0.0, 0.45, 0.92, 0.81, 0.64, 0.57], "is_the_highest": true}], "a_sequence_of_hops_that_repeats": [1, 1], "at_the_highest_saddle": "Nearest to the guest are 3 P at 2.35 to 2.36 Å and 3 Ga at 2.52 Å."}, "r2SCAN_as_relaxed_by_sites_in_the_supercell_eV": {"64": 0.92, "216": 0.92, "64, for the larger cell's form and saddle": 0.93}, "structures": {"about": "The cells are the host's r²SCAN ones. The atoms are those within 4.5 Å of the guest, in Å from it, as r²SCAN relaxed them. The saddle needn't lie beside the lowest form.", "space_group": "F-43m (216)", "conventional_cell_ang": [[5.451, 0.0, 0.0], [0.0, 5.451, 0.0], [0.0, 0.0, 5.451]], "supercell_ang": [[0.0, -16.353, 0.0], [-16.353, 0.0, 0.0], [0.0, 0.0, -16.353]], "lowest_form": ["Mn 0.00 0.00 0.00", "P 1.39 -1.39 -1.39", "P -1.39 -1.39 1.39", "P 1.39 1.39 1.39", "P -1.39 1.39 -1.39", "Ga 0.00 0.00 -2.84", "Ga 0.00 2.84 0.00", "Ga -2.84 0.00 0.00", "Ga 2.84 0.00 0.00", "Ga 0.00 -2.84 0.00", "Ga 0.00 0.00 2.84"], "highest_saddle": ["Mn 0.00 0.00 0.00", "P 2.15 0.67 0.67", "P -0.67 -2.15 0.67", "P -0.68 0.68 -2.15", "Ga 0.79 2.26 -0.79", "Ga -2.26 -0.79 -0.79", "Ga 0.79 -0.79 2.26", "Ga -2.01 2.01 2.01", "P -0.65 0.65 3.41", "P -0.65 3.41 0.65", "P -3.41 0.65 0.65", "P 2.07 -2.07 -2.07", "Ga 0.73 -0.73 -3.48", "Ga 3.48 -0.73 -0.73", "Ga 0.73 -3.48 -0.73"]}, "warnings_in_any_run_including_those_set_aside": {"cutoff_below_recommended": "The cutoff of 420 eV is below the recommended 500 eV.", "changed_orbitals": "An atom's p, d or f electrons moved to other orbitals or atoms between two SCF runs.", "neb_end_point": "The last end point is at least 0.548 eV higher than another geometry on the same side of the energy maximum, so the barrier from this end point is underestimated."}, "run_times": ["a first look at one charge, with several r²SCAN relaxations side by side, in our DFT code (65 atoms): 1,372 s on 16 vCPUs (AMD EPYC).", "a stretch of the search, which is many r²SCAN relaxations and elastic bands, in our DFT code (65 atoms): 4,575 s on 16 vCPUs (AMD EPYC).", "r²SCAN single point, in our DFT code, 2 runs (65 atoms): 82 to 153 s each on 16 vCPUs (AMD EPYC).", "a stretch of the search, which is many r²SCAN relaxations and elastic bands, in our DFT code (217 atoms): 1,859 s on 32 vCPUs (AMD EPYC).", "r²SCAN single point, at the higher cutoff and on the finer mesh, in our DFT code, 2 runs (217 atoms): 576 to 655 s each on 16 vCPUs (AMD EPYC).", "relaxations in r²SCAN and then in HSE06, in our DFT code (65 atoms): 366 s on 16 vCPUs (AMD EPYC).", "elastic bands in r²SCAN and then in HSE06, with their ends' relaxations, in our DFT code (65 atoms): 1,318 s on 16 vCPUs (AMD EPYC).", "HSE06 single point, in our DFT code (65 atoms): 299 s on 16 vCPUs (AMD EPYC)."]}